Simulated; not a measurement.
{"formula": "Na5Tm4Si4O16F", "space_group": "I-4", "property": "elastic stiffness", "method": {"name": "r²SCAN, from the stresses under strains of about 1% with the atoms relaxed, at 0 K", "program": "our DFT code", "known_error": "In our tests of r²SCAN on semiconductors and insulators without moments, the bulk modulus was typically 6% from the measured one (167 crystals), and the shear modulus 4%, mostly too high (57)."}, "notes": ["The constants are the independent ones, in Voigt's notation, with x along a and y in the plane of a and b.", "The first three moduli are a polycrystal's, as Hill's means of Reuss's and Voigt's bounds, and they give the sound speeds and the Debye temperature. The hydrostatic bulk modulus is a single crystal's, in the limit of zero pressure. The minimum conductivity is Cahill's estimate of what vibrations alone would carry in the same solid fully disordered, at high temperature, and isn't the crystal's.", "An elastically stable crystal can still have unstable vibrations.", "With 4f held in the core, any softening from those electrons' order or their response to a strain is left out. In our tests on 19 such crystals of trivalent lanthanides, eight of them elements, the bulk modulus was typically 4% from the measured one.", "The remaining notes are on the crystal's structure and ground state.", "Tm is calculated as trivalent, with its 4f electrons held in the core, so their moment and levels are left out. Its PAW file is pslibrary's, regenerated with an added f projector that was set by agreement with VASP.", "Tm's empty 4f level may really lie below the conduction band, and narrow the gap.", "The gap in r²SCAN is usually too narrow, unless a real 4f level lies inside it."], "structure": {"cell": {"a": 11.402, "c": 5.354}, "sites": [["Na", "2a", 0, 0, 0], ["Na", "8g", 0.0894, 0.3949, 0.4917], ["Tm", "8g", 0.115, 0.8187, 0.4755], ["Si", "8g", 0.1045, 0.2468, 0.9883], ["O", "8g", 0.0329, 0.205, 0.7405], ["O", "8g", 0.0489, 0.1851, 0.2347], ["O", "8g", 0.1112, 0.3886, 0.0151], ["O", "8g", 0.204, 0.7617, 0.0724], ["F", "2b", 0, 0, 0.5]], "relaxed_in": "r²SCAN", "starting_structure": "a calculated one from the Materials Project"}, "values": {"bulk_modulus_GPa": 125, "shear_modulus_GPa": 59.7, "young_modulus_GPa": 154, "poisson_ratio": 0.29, "elastically_stable": true, "elastic_constants_GPa": {"C11": 200, "C12": 90.4, "C13": 76.4, "C33": 239, "C44": 57.9, "C66": 54.7, "C16": -9.4}, "density_g_per_cm3": 5.62, "hydrostatic_bulk_modulus_GPa": 125, "bulk_modulus_bounds_GPa": [125, 125], "shear_modulus_bounds_GPa": [58.8, 60.6], "universal_anisotropy_index": 0.15, "bulk_over_shear_modulus": 2.09, "young_moduli_along_x_y_z_GPa": [148, 148, 199], "linear_compressibilities_along_x_y_z_per_TPa": [2.81, 2.81, 2.38], "longitudinal_sound_speed_km_per_s": 6.03, "transverse_sound_speed_km_per_s": 3.26, "mean_sound_speed_km_per_s": 3.64, "debye_temperature_K": 478, "minimum_lattice_thermal_conductivity_W_per_m_K": 1.4}, "ground_state": {"method": "r²SCAN", "program": "our DFT code", "energy_above_hull_meV_per_atom": 7, "magnetic_order_without_4f_moments": "none"}, "run_times": {"this_property": ["Our DFT code, r²SCAN relaxation in a fixed cell for the elastic constants, 5 runs (30 atoms, 81 k-points): from 28 s (4 steps) to 77 s (5 steps) on 16 vCPUs (AMD EPYC), summing to 4.5 min."]}}